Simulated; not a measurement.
{"formula": "CrSnSbO6", "space_group": "P4_2nm", "property": "Bader charges", "method": {"name": "r²SCAN+U (U = 1 eV on Cr), with Bader's analysis of the density", "program": "our DFT code", "known_error": "In our tests on over 100 crystals, our DFT code's and VASP's mean charges of an element differed by 0.01 e in the median, and by about 0.3 e at most, in perchlorates, where our DFT code's match a calculation with all the electrons."}, "notes": ["A Bader charge is not an oxidation state: in a salt it's usually smaller, and in an alloy it also counts how the atoms share the space.", "Our own script averages the atoms' charges, and gives any maximum of the density on a bond between two like atoms of a non-metal or metalloid to those atoms.", "The values leave out spin–orbit coupling.", "The remaining notes are on the crystal's structure and ground state.", "In our tests on oxides, the gap in r²SCAN with a U missed measured ones by 0.5 eV on average, and was about as often too wide as too narrow.", "r²SCAN+U can choose the wrong magnetic order, or give one to a crystal that really has none."], "values": {"mean_charges_e": {"Cr": 1.94, "Sn": 2.63, "Sb": 3.1, "O": -1.28}, "mean_basin_volumes_Å3": {"Cr": 7.8, "Sn": 9.7, "Sb": 8.9, "O": 12.4}}, "structure": {"cell": {"a": 4.654, "c": 9.33}, "sites": [["Cr", "2a", 0, 0, 0], ["Sn", "2a", 0, 0, 0.3325], ["Sb", "2a", 0, 0, 0.666], ["O", "4c", 0.1884, 0.1884, 0.8322], ["O", "4c", 0.197, 0.197, 0.5044], ["O", "4c", 0.1973, 0.1973, 0.1627]], "relaxed_in": "r²SCAN+U (U = 1 eV on Cr)", "starting_structure": "a calculated one from the Materials Project"}, "ground_state": {"method": "r²SCAN+U", "program": "our DFT code", "energy_above_hull_meV_per_atom": 0, "magnetic_order": "antiferromagnetic"}, "run_times": {"this_property": ["Our DFT code, r²SCAN+U single point with Bader charges (36 atoms, 96 k-points, spin-polarised): 75 s on 16 vCPUs (AMD EPYC)."]}}